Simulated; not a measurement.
{"formula": "SnGe3Se4", "space_group": "Pmn2_1", "property": "spin–orbit splittings at the band edges", "method": {"name": "r²SCAN with spin–orbit coupling", "program": "dft", "known_error": "In our tests on 11 semiconductors with no atom heavier than tellurium, r²SCAN's split-off energies were typically 5% under the measured ones (in Carrier and Wei, arXiv:cond-mat/0403409), while its gaps are usually too narrow, and its spin splittings have had only one test against measurement (Sakano et al., arXiv:1205.3005)."}, "notes": ["The bands, and so the gap, were made self-consistent with spin–orbit coupling, with no atom moved.", "Coordinates of k are in the reciprocal axes of the conventional cell."], "caution": "The crystal's structure or ground state is in some doubt; see the notes after the results.", "values": {"r²SCAN_gap_without_the_coupling_eV": 0.45, "r²SCAN_gap_with_the_coupling_eV": 0.43, "valence_top_at": "near k = (0.23, 0, 0)", "conduction_bottom_at": "near k = (0.27, 0, 0)", "valence_spin_splitting_meV": 7, "conduction_spin_splitting_meV": 7}, "structure": {"cell": {"a": 7.354, "b": 11.109, "c": 5.952}, "sites": [["Sn", "2a", 0, 0.1542, 0], ["Ge", "2a", 0, 0.8241, 0.4824], ["Ge", "4b", 0.2533, 0.6633, 0.9814], ["Se", "2a", 0, 0.1781, 0.5247], ["Se", "2a", 0, 0.8154, 0.0408], ["Se", "4b", 0.2454, 0.67, 0.5398]], "relaxed_in": "r²SCAN+rVV10", "starting_structure": "a calculated one from the Alexandria database"}, "ground_state": {"method": "r²SCAN+rVV10", "program": "dft", "energy_above_hull_meV_per_atom": 136, "magnetic_order": "none"}, "notes_on_the_results": {"notes": ["Without the coupling, neither edge is a threefold level that lies clear of the other bands, so no split-off energy is given.", "Spins at the valence edge: the band's two branches lie 6.9 meV apart. The edge lies 0.196 Å⁻¹ from Γ, where time reversal makes them meet, and 125 meV higher than the band there. That is more than the splitting, so the edge has been moved by something else, and no linear coefficient describes it. Close to Γ the band's branches part by 2αk, with α of 0.15 eV Å along [0 1 0] and next to nothing across it, which doesn't count as the edge's.", "Spins at the conduction edge: the band's two branches lie 6.8 meV apart. The edge lies 0.196 Å⁻¹ from the zone-boundary point k = (0.5, 0, 0), where time reversal makes them meet, and 445 meV lower than the band there. That is more than the splitting, so the edge has been moved by something else, and no linear coefficient describes it.", "The remaining notes are on the crystal's structure and ground state.", "In r²SCAN+rVV10, a gap as narrow as this crystal's is often half the real one, or less."]}, "run_times": {"this_property": ["r²SCAN single point, 2 runs (16 atoms): 35 s (24 k-points) and 70 s (80 k-points) on 4 vCPUs (Intel Xeon).", "r²SCAN single point with band energies, 2 runs (16 atoms, 48 k-points): 20 s (bands at 24 k-points) and 42 s (bands at 71 k-points) on 16 vCPUs (Intel Xeon).", "r²SCAN single point with band energies (16 atoms, 48 k-points, bands at 8 k-points): 66 s on 4 vCPUs (Intel Xeon).", "r²SCAN+SOC single point with band energies (16 atoms, 36 k-points, with a search for the band edges over many further k-points): 3.1 min on 16 vCPUs (Intel Xeon).", "Together these used 78 vCPU-minutes."]}}